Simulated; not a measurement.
{"formula": "RbAu(IO3)4", "space_group": "C2", "property": "effective masses", "method": {"name": "r²SCAN without spin–orbit coupling or phonons, as the bare bands' conductivity masses, averaged over each edge's carriers at 300 K", "program": "The DFT code and BoltzTraP2 26.3.1"}, "notes": ["A carrier's mass is the harmonic mean over directions.", "The distance to the next band is the least at one k-point, among the states within 0.1 eV of the edge.", "Spin–orbit coupling on its heavy atoms can change the masses markedly.", "Coordinates of k are in the reciprocal axes of the conventional cell.", "The remaining notes are on the crystal's structure and ground state.", "In our tests on compounds of Rh, Ir, Pd, Pt or Au with oxygen or a halogen, the gap in r²SCAN was typically 30 to 50% narrower than HSE06's, which may itself be too wide."], "caution": "Some of these results are doubtful; see the notes after them.", "structure": {"cell": {"a": 13.637, "b": 5.549, "c": 8.395, "beta": 108.8}, "sites": [["Rb", "2a", 0, 0.0008, 0], ["Au", "2b", 0, 0.1697, 0.5], ["I", "4c", 0.1544, 0.4753, 0.3453], ["I", "4c", 0.1782, 0.4261, 0.833], ["O", "4c", 0.0297, 0.5481, 0.1996], ["O", "4c", 0.1007, 0.1513, 0.7307], ["O", "4c", 0.1185, 0.1665, 0.409], ["O", "4c", 0.15, 0.6371, 0.5292], ["O", "4c", 0.199, 0.3009, 0.04], ["O", "4c", 0.2025, 0.8355, 0.1973]], "relaxed_in": "r²SCAN", "starting_structure": "a measured one from the Crystallography Open Database"}, "values": {"electron_mass_mₑ": 6.2, "electron_masses_by_direction_mₑ": {"at 2° from a": 2.6, "along b": 19, "at 2° from the normal to the ab plane": 20}, "electron_density_of_states_mass_mₑ": 9.9, "effective_density_of_conduction_states_at_300_K_per_cm3": 7.9e+20, "conduction_bottom_at": "zone-boundary point k = (1, 0, −0.5)", "distance_to_the_next_conduction_band_eV": 1.08, "hole_mass_mₑ": 12, "hole_masses_by_direction_mₑ": {"at 8° from the normal to the bc plane": 9.7, "at 8° from c": 13, "along b": 16}, "hole_density_of_states_mass_mₑ": 12, "effective_density_of_valence_states_at_300_K_per_cm3": 1e+21, "valence_top_at": "near k = (0, 0.2, 0.5)", "distance_to_the_next_valence_band_eV": 0.05}, "ground_state": {"method": "r²SCAN", "program": "dft", "energy_above_hull_meV_per_atom": 0, "magnetic_order": "none"}, "notes_on_the_results": {"notes": ["HSE06 puts the valence top near k = (0.33, 0, 0.33), so the holes' masses may differ from these."], "on_the_method": {"known_error": "We have no test on bands as narrow as its electrons' and holes', whose masses depend strongly on the functional, and whose real carriers often hop as small polarons."}}, "run_times": {"this_property": ["r²SCAN single point with band energies, 4 runs (18 atoms, 36 k-points): from 10 s (bands at 58 k-points) to 38 s (bands at 320 k-points) on 16 vCPUs (AMD EPYC), summing to 1.9 min.", "BoltzTraP2, band interpolation and Boltzmann transport (18 atoms, 6 bands, 305 irreducible k-points): 4 s on 4 vCPUs (AMD EPYC).", "Together these used 31 vCPU-minutes."]}}